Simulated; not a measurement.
{"formula": "Mn3Pt12Ag", "space_group": "P4/mmm", "property": "altermagnetism and spin splitting", "method": {"name": "r²SCAN", "program": "dft", "known_error": "Its classing of a given order agreed with a second analysis for all 137 antiferromagnets in our tests, so it is as sure as the calculated order and structure."}, "notes": ["The values leave out spin–orbit coupling.", "The remaining notes are on the crystal's structure and ground state.", "r²SCAN can give a metal moments that are too large, or that the real one lacks, and can choose the wrong order."], "structure": {"cell": {"a": 3.923, "c": 15.724}, "sites": [["Mn", "1a", 0, 0, 0], ["Mn", "2g", 0, 0, 0.2482], ["Pt", "1c", 0.5, 0.5, 0], ["Pt", "1d", 0.5, 0.5, 0.5], ["Pt", "2h", 0.5, 0.5, 0.2474], ["Pt", "4i", 0, 0.5, 0.1239], ["Pt", "4i", 0, 0.5, 0.3704], ["Ag", "1b", 0, 0, 0.5]], "relaxed_in": "r²SCAN", "starting_structure": "a calculated one from the Alexandria database"}, "values": {"is_altermagnet": false, "largest_spin_moment_within_a_sphere_μB": 4.09}, "ground_state": {"method": "r²SCAN", "program": "dft", "energy_above_hull_meV_per_atom": 16, "magnetic_order": "antiferromagnetic"}, "notes_on_the_results": {"notes": ["In the calculated order, spins are parallel out to 7.85 Å, and opposed in all of the Mn2–Mn2 pairs at 7.92 Å and in none at 8.74 Å. An element's sites are numbered as they come in the structure. The real crystal's pattern can be another.", "It isn't an altermagnet, since a translation takes one spin's atoms to the other's, which makes the two spins' bands the same at every k-point. None of the orders that were searched is one."]}}